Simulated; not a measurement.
{"formula": "SrMgBe2F8", "space_group": "C2/m", "property": "orbital make-up of the electronic states", "method": {"name": "r²SCAN, with Löwdin's projections of the states", "program": "our DFT code", "known_error": "In our tests on 61 crystals, our DFT code and VASP agreed within 0.05 eV on a centre and 1 point on a share nine times in ten, but another choice of orbitals often changes a share by 10 to 60% of itself, and typically moves a centre by 0.1 eV, or by 0.3 for an early metal's d and 0.7 for a metal's p."}, "notes": ["Our DFT code projects the states on free atoms' orbitals, made orthogonal by Löwdin's method, and our own script averages over energy, so counts and shares are approximate.", "A shell's centre is the mean energy of the middle 80% of its filled states, over all its element's atoms, and its marks are the means around their 10% and 90% points. Its count includes its share of the bonds, so a formally empty shell has one too.", "What a shell has below the lowest energy that is counted, as in the 2s bands of N, O and F, is left out, so its count can be short.", "Energies are from the valence-band top, and states are counted down to −12 eV. A shell may have gaps between its marks, so its centre is a mean and needn't be a level. Weight in a distant band can pull a mark far out, and the centre too.", "The shares of the highest filled and the lowest empty state are means over any states that are degenerate with them. Those within 0.3 eV can differ, since a flatter band nearby can outweigh that state.", "The empty d shell of Sr is projected on for the shares, and not for the counts.", "The d shell of Sr is wide enough to take in part of the neighbours' states, so its weight in the filled states can be too high.", "The remaining notes are on the crystal's structure and ground state.", "The gap of a halide in r²SCAN is typically 25 to 35% too narrow, by our tests."], "caution": "Some of these results are doubtful; see the notes after them.", "values": {"filled_shells": {"F 2p": {"electrons_per_atom": 5.7, "centre_eV": -1.88, "lower_mark_eV": -3.6, "upper_mark_eV": -0.6}}, "shares_within_0.3_eV_of_the_valence_band_top_percent": {"F 2p": 99, "the rest": 1}, "shares_within_0.3_eV_of_the_conduction_band_bottom_percent": {"Sr 4d": 8, "F 2p": 2, "the rest": 91}, "shares_of_the_highest_filled_state_percent": {"F 2p": 100}, "shares_of_the_lowest_empty_state_percent": {"Sr 4d": 6, "F 2p": 1, "the rest": 93}}, "structure": {"cell": {"a": 7.923, "b": 5.241, "c": 7.208, "beta": 93.43}, "sites": [["Sr", "2a", 0, 0, 0], ["Mg", "2c", 0, 0, 0.5], ["Be", "4i", 0.3706, 0, 0.7197], ["F", "4i", 0.2384, 0, 0.5606], ["F", "4i", 0.3029, 0, 0.9181], ["F", "8j", 0.0191, 0.2538, 0.2925]], "relaxed_in": "r²SCAN", "starting_structure": "a calculated one from the Alexandria database"}, "ground_state": {"method": "r²SCAN", "program": "our DFT code", "energy_above_hull_meV_per_atom": 31, "magnetic_order": "none"}, "notes_on_the_results": {"notes": ["The rest of the states lies in shells that aren't named, such as most elements' outer s, or in no orbital, as between the atoms. At the conduction-band bottom it is so large that the named shells are a poor description. Most metals' empty p shells aren't projected on, so their neighbours' counts and shares take in part of that weight."]}, "run_times": {"this_property": ["Our DFT code, r²SCAN single point with density of states, 2 runs (12 atoms, 144 k-points, 1,352-point k-mesh for the density of states): 9 to 25 s each on 16 vCPUs.", "Of these, the runs added for the analysis of the shells (methods run: r²SCAN) used 6.7 vCPU-minutes.", "Of these, the runs added for the analysis of the band edges (methods run: r²SCAN) used 2.4 vCPU-minutes.", "A calculation may also rest on runs that weren't added for it."]}}